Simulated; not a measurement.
{"formula": "SnS", "space_group": "Cmc2_1", "property": "surface energy and band edges", "of": {"face": "(0 1 0)", "termination": "Sn, with S at 0.39 Å beneath it as cut"}, "method": {"name": "r²SCAN+rVV10 on a slab, with HSE06 for the band edges that are marked so", "program": "dft", "known_error": "In our tests on ten faces, ionisation energies were on average 0.4 eV off in HSE06 and 0.8 in r²SCAN, and up to 1.1 and 1.7 too low (MgO), and seven faces' affinities 0.3 and 0.4 eV off on average, and up to 0.9 and 1.2; the surface energy is untested."}, "notes": ["Layers, chains or molecules can stay where the learned potential left them, with forces under the limit, so the outer atoms' moves are unsure.", "The cut breaks no bond between nearest neighbours.", "The slab is bare and stoichiometric. A learned potential (PET-OMat) chose its cut and starting positions, from which r²SCAN+rVV10 relaxed it, with its middle held. A reconstruction may have been missed.", "The values leave out spin–orbit coupling.", "The remaining notes are on the crystal's structure and ground state.", "A real form can lie above another if it is made at high pressure or temperature. DFT can also misrank two forms, as r²SCAN puts rutile above anatase, and hcp Co above bcc."], "caution": "The crystal's structure or ground state is in some doubt; see the notes after the results.", "values": {"surface_energy_J_per_m2": 0.26, "cleavage_energy_meV_per_A2": 32.2, "ionisation_energy_eV": 4.71, "electron_affinity_eV": 3.62, "ionisation_energy_hse06_eV": 4.8, "electron_affinity_hse06_eV": 3.4, "gap_at_face_eV": 1.09, "tensile_surface_stress_averaged_over_directions_N_per_m": 0.0, "outer_atoms_move_out_from_slab_middle_A": {"Sn": 0.0}}, "measured": ["Measured on SnS (Pnma): electron affinity 3.65 eV (single crystal, 300 K, XPS and IPES).", "Measured on SnS (Pnma): ionisation energy 4.71 eV (single crystal, 300 K, XPS)."], "structure": {"cell": {"a": 3.977, "b": 11.472, "c": 4.328}, "sites": [["Sn", "4a", 0, 0.1212, 0], ["S", "4a", 0, 0.3451, 0.103]], "relaxed_in": "r²SCAN+rVV10", "starting_structure": "a calculated one from the Alexandria database", "slab": {"atoms": 16, "thickness_A": 22.9, "surface_cell": {"a": 3.98, "b": 4.33, "gamma": 90.0}}}, "ground_state": {"method": "r²SCAN+rVV10", "program": "dft", "energy_above_hull_meV_per_atom": 7, "magnetic_order": "none"}, "notes_on_the_results": {"notes": ["The remaining notes are on the crystal's structure and ground state.", "The crystal lies 7 meV per atom above another structure of this formula, a measured one (COD 8104281) in space group Pnma.", "At its size, the gap in r²SCAN+rVV10 is typically 20 to 40% too narrow, by our tests, and can be under half the real one."]}, "run_times": {"this_property": ["The learned potential PET-OMat, first guess at the structure, which DFT may not use (4 atoms): 8 s on 4 vCPUs (AMD EPYC).", "The learned potential PET-OMat, screening and relaxations of candidate slabs, 3 runs (at most 128 atoms): from 50 s (1 face) to 1.7 min (12 faces) on 16 vCPUs (AMD EPYC), summing to 3.3 min.", "r²SCAN+rVV10 relaxation in a fixed cell (12 atoms, 20 k-points, cell with vacuum, 4 steps): 20 s on 4 vCPUs (AMD EPYC).", "r²SCAN+rVV10 relaxation in a fixed cell, 7 runs (cell with vacuum): from 10 s (16 atoms, 20 k-points, 4 steps) to 34 s (40 atoms, 8 k-points, 5 steps) on 16 vCPUs (AMD EPYC), summing to 2.9 min.", "r²SCAN+rVV10 single point, 9 runs: from 5 s (4 atoms, 135 k-points) to 28 s (28 atoms, 6 k-points, cell with vacuum) on 4 vCPUs (AMD EPYC), summing to 2.2 min.", "r²SCAN+rVV10 single point, 6 runs (cell with vacuum): from 12 s (24 atoms, 15 k-points) to 22 s (32 atoms, 15 k-points) on 16 vCPUs (AMD EPYC), summing to 98 s.", "r²SCAN+rVV10 single point with band energies, 4 runs (cell with vacuum): from 16 s (16 atoms, 30 k-points, bands at 39 k-points) to 45 s (40 atoms, 10 k-points, bands at 21 k-points) on 16 vCPUs (AMD EPYC), summing to 2.4 min.", "r²SCAN+rVV10 single point with band energies, 2 runs (4 atoms, bands at 1 k-point): 5 s (72 k-points) and 7 s (300 k-points) on 4 vCPUs (AMD EPYC).", "HSE06 single point with band energies (4 atoms, 300 k-points, bands at 9 k-points): 24 s on 16 vCPUs (AMD EPYC).", "HSE06 single point, 4 runs (cell with vacuum): from 15 s (12 atoms, 12 k-points) to 70 s (28 atoms, 6 k-points) on 16 vCPUs (AMD EPYC), summing to 3.1 min.", "Together these used 3.9 vCPU-hours.", "These runs were for 4 cuts of its faces together."]}}